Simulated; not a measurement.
{"molecule": "AuF3", "what": "How gold trifluoride ionises, takes up an electron and breaks into ions, in the gas", "formula": "AuF3", "about": "Each species is calculated as one molecule in vacuum, in its lowest form found. Molecules are chosen to fill series, and some have never been made.", "series": ["The ions of MF3, in the gas", "The ions of AuX3, in the gas", "The ions of AuFₙ, in the gas", "Ions by the loss of F from MF3, in the gas", "Ions by the loss of X from AuX3, in the gas", "Ions by the loss of F from AuFₙ, in the gas"], "method": {"program": "PySCF 2.15.1, with density fitting. Our own code converges most of its orbitals, by direct minimisation, moves the atoms, and does some of its sums in a faster order.", "structures": "Relaxed in ωB97X-D3(BJ) and def2-TZVP (def2-SVP on C and H past 12 atoms), with core potentials beyond Kr, and with diffuse s and p functions for an anion. Differences of its forces gave the harmonic vibrations. Hirshfeld's charges and spins rest on spherical, spin-restricted Hartree–Fock atoms in their ground configurations, with fractional fillings.", "search": "A neutral's shapes, conformers and spins were searched with the learned potential OrbMol-v2, and then with DFT. Each ion was relaxed in its likely spins, first in def2-SVP, from the neutral's structure, from forms that the potential proposed and, with up to 8 atoms, from stretched and bent ones. It's the lowest form that any start reached, even if its bonds changed. Other isomers weren't searched for, and may lie lower.", "energies": "Differences of single points on those structures, with all electrons and scalar relativity (X2C), in x2c-TZVPPall with diffuse s, p and d functions (on H, x2c-TZVPall with a diffuse s). Each electronic state is the lowest found in ωB97X-D3(BJ), and the other methods start from it. Open shells are unrestricted, and so is a singlet where that was found to lower it. The main method is ωB97M-V, whose VV10 term is added after convergence, and B2GP-PLYP is a double hybrid. Each species has the spin that is lowest in ωB97M-V, unless all three other functionals put another lower. PBE0, and r²SCAN more so, tend to spread a hole or an extra electron too widely, which makes such ions too stable. An anion counts only if it holds its electron, in ωB97M-V and at its own structure, since the energy of one that doesn't depends on the basis.", "CCSD(T)": "On BHandHLYP's determinant of the same state, in x2c-QZVPPall with diffuse s to f functions (on H, x2c-TZVPPall with diffuse s and p). The empty orbitals are cut to the natural ones with fillings over about 10⁻⁴, and MP2 adds the rest. The valence is correlated, with the outer core of groups 1 to 12 and the filled d shell of groups 13 and 14. It isn't extrapolated to a complete basis.", "shared_terms": "Every method's value includes the same spin–orbit shift, from two-component X2C with Boettger's screening, in a split-valence basis, with 30% exact and 70% non-collinear Slater exchange, whose spin part is scaled where a transition metal's spin would otherwise change. In tests that scaling itself lowered a state by up to 0.14 eV (2% of an ionisation energy), and which states had it isn't recorded. The shift can also miss much of a degenerate level's lowering, which matters most in small radicals of heavy metals. Adiabatic values and thresholds are for 0 K, with the same unscaled zero-point energies. Vertical ones have none. An affinity is positive where the anion lies below the neutral."}, "checks_against_measurements": ["On 24 measured vertical ionisation energies of transition metals' compounds (d⁰ and d¹⁰ halides and oxides, metallocenes and two carbonyls), ωB97M-V is off by a mean of 0.22 eV (2.3%), which passes the limit of 5% that was set beforehand, as do its trends. It had no case like this one, so this counts as unchecked.", "On 23 measured adiabatic ionisation energies of transition metals' compounds (small oxides, carbonyls, Cp compounds and three monofluorides), ωB97M-V is off by a mean of 0.22 eV (2.9%), which passes the limit of 5% that was set beforehand, as do its trends. It had no case like this one, so this counts as unchecked.", "On 36 measured adiabatic electron affinities of transition metals' compounds (mostly oxides and carbonyls, with only two halides), ωB97M-V is off by a mean of 0.20 eV (9.8%), which passes the limit of 12% that was set beforehand, as do its trends. It had no case like this one, so this counts as unchecked.", "On 14 measured vertical detachment energies (two thirds of them of metal halides' closed-shell anions), ωB97M-V is off by a mean of 0.13 eV (2.7%), but that is too few to judge. It gave no value for 1 more. Its mean signed error is -2.0%, and its largest is 0.22 eV. Its differences between related molecules are 17% off, and 5 of the 5 that are clearly not zero have the right sign. The other methods' mean errors are PBE0-D3(BJ) 11.1% on 14, r²SCAN-D4 15.0% on 14, B2GP-PLYP-D3(BJ) 5.4% on 14, CCSD(T) 1.2% on 14.", "On 16 measured thresholds of dissociative ionisation (of halomethanes, three hydrides and three carbonyls), ωB97M-V is off by a mean of 0.25 eV (2.1%), which passes the limit of 3% that was set beforehand, as do its trends. It had no case like this one, so this counts as unchecked.", "Vertical affinities and the other thresholds have no check of their own."], "check_of_the_search": "120 of these molecules, of up to 25 atoms, were drawn at random and calculated again from other starts, with twice the search. Of 63 main-group ones, 59 kept their ionisation energies and adiabatic affinity within 0.05 eV (about 0.5% of an ionisation energy), and in 1 a value changed by over 0.2 eV or only one search found the ion. Of 57 with a transition metal, 54 kept their ionisation energies and adiabatic affinity within 0.05 eV (about 0.5% of an ionisation energy), and in none a value changed by over 0.2 eV or only one search found the ion.", "check_in_a_second_code": "Psi4 1.11 repeated ωB97M-V's single points for 56 small molecules drawn at random, from its own first guess and with no search for the electronic state. Of 99 adiabatic ionisation energies and affinities, 88 agree within 0.02 eV (about 0.2% of an ionisation energy, or 1% of an affinity), and 9 differ by over 0.1 eV. In 8 of those Psi4's total energies are the higher, as they would be if it stopped in a higher state. The median difference is 0.3 meV. ", "doubts": ["Some of these results are doubtful; see the notes after them."], "ionisation": {"vertical_ionisation_energy": {"eV": {"ωB97M-V": 12.91, "PBE0-D3(BJ)": 12.57, "r²SCAN-D4": 12.14, "B2GP-PLYP-D3(BJ)": 12.64, "CCSD(T)": 12.81}, "agreement": "They agree on its sign, and span 0.77 eV (6% of ωB97M-V's).", "of_which_eV": {"spin–orbit": -0.12}}, "adiabatic_ionisation_energy": {"eV": {"ωB97M-V": 12.72, "PBE0-D3(BJ)": 12.42, "r²SCAN-D4": 12.06, "B2GP-PLYP-D3(BJ)": 13.11, "CCSD(T)": 12.69}, "agreement": "They agree on its sign, and span 1.05 eV (8% of ωB97M-V's).", "of_which_eV": {"zero-point": 0.01, "spin–orbit": -0.13}}, "the_ion's_relaxation_from_the_neutral's_structure_in_ωB97M-V_eV": -0.19, "the_orbital_that_is_emptied_in_ωB97M-V": {"percent_on": {"F 2p": 64, "Au 5d": 35}, "rms_radius_Å": 1.7, "without_that_electron_it_is_a": "doublet"}}, "attachment": {"vertical_electron_affinity": {"eV": {"ωB97M-V": 4.01, "PBE0-D3(BJ)": 3.93, "r²SCAN-D4": 3.83, "B2GP-PLYP-D3(BJ)": 4.01, "CCSD(T)": 4.0}, "agreement": "They agree on its sign, and span 0.18 eV (4% of ωB97M-V's).", "of_which_eV": {"spin–orbit": -0.1}}, "adiabatic_electron_affinity": {"eV": {"ωB97M-V": 4.49, "PBE0-D3(BJ)": 4.37, "r²SCAN-D4": 4.27, "B2GP-PLYP-D3(BJ)": 4.44, "CCSD(T)": 4.41}, "agreement": "They agree on its sign, and span 0.22 eV (5% of ωB97M-V's).", "of_which_eV": {"zero-point": 0.04, "spin–orbit": -0.13}}, "anion's_vertical_detachment_energy": {"eV": {"ωB97M-V": 5.07, "PBE0-D3(BJ)": 4.94, "r²SCAN-D4": 4.75, "B2GP-PLYP-D3(BJ)": 4.96, "CCSD(T)": 4.92}, "agreement": "They agree on its sign, and span 0.32 eV (6% of ωB97M-V's).", "of_which_eV": {"spin–orbit": -0.14}}, "the_ion's_relaxation_from_the_neutral's_structure_in_ωB97M-V_eV": -0.47, "the_extra_electron's_orbital_in_the_relaxed_anion_in_ωB97M-V": {"percent_on": {"Au 5d": 41, "F 2p": 41, "Au 6s": 13}, "rms_radius_Å": 1.6, "without_that_electron_it_is_a": "singlet"}}, "breaking": {"a_threshold_is": "The least energy that an electron has to bring, for two parts at rest in their lowest forms. An ion can appear later than that, since no barrier or rate of breaking is calculated, and attachment happens only at the molecule's resonances, which aren't calculated either. A negative threshold means that the step gives out energy. To break a bond into neutrals or an ion pair, an electron usually has to excite the molecule first, which can take several eV more than the energy given. Only the breaks that are listed were calculated, and another, such as one within a ligand or the loss of H2 or HX, may need less.", "breaks": [{"parts": [{"species": "AuF2", "name": "gold difluoride", "spins": {"AuF2": "doublet", "AuF2⁺": "triplet", "AuF2⁻": "singlet"}, "in_ωB97M-V_eV": {"adiabatic ionisation energy": 12.05, "adiabatic electron affinity": 4.23}}, {"species": "F", "name": "fluorine atom", "spins": {"F": "doublet", "F⁺": "triplet", "F⁻": "singlet"}, "in_ωB97M-V_eV": {"adiabatic ionisation energy": 17.43, "adiabatic electron affinity": 3.34}}], "thresholds": [{"bond dissociation energy at 0 K": "AuF3 → AuF2 + F", "eV": {"ωB97M-V": 1.73, "PBE0-D3(BJ)": 1.69, "r²SCAN-D4": 1.84, "B2GP-PLYP-D3(BJ)": 1.75, "CCSD(T)": 1.9}, "agreement": "They agree on its sign, and span 0.21 eV (12% of ωB97M-V's).", "of_which_eV": {"zero-point": -0.07, "spin–orbit": -0.08}}, {"dissociative ionisation": "e⁻ + AuF3 → AuF2⁺ + F + 2 e⁻", "eV": {"ωB97M-V": 13.78, "PBE0-D3(BJ)": 13.6, "r²SCAN-D4": 13.73, "B2GP-PLYP-D3(BJ)": 13.77, "CCSD(T)": 13.97}, "agreement": "They agree on its sign, and span 0.37 eV (3% of ωB97M-V's).", "of_which_eV": {"zero-point": -0.06, "spin–orbit": -0.28}, "dissociation_energy_of_AuF3⁺_into_these_in_ωB97M-V_eV": 1.07}, {"dissociative ionisation": "e⁻ + AuF3 → AuF2 + F⁺ + 2 e⁻", "eV": {"ωB97M-V": 19.16, "PBE0-D3(BJ)": 19.12, "r²SCAN-D4": 19.36, "B2GP-PLYP-D3(BJ)": 19.12, "CCSD(T)": 19.22}, "agreement": "They agree on its sign, and span 0.24 eV (1% of ωB97M-V's).", "of_which_eV": {"zero-point": -0.07, "spin–orbit": -0.08}, "dissociation_energy_of_AuF3⁺_into_these_in_ωB97M-V_eV": 6.45}, {"dissociative attachment": "e⁻ + AuF3 → AuF2⁻ + F", "eV": {"ωB97M-V": -2.49, "PBE0-D3(BJ)": -2.38, "r²SCAN-D4": -2.01, "B2GP-PLYP-D3(BJ)": -2.63, "CCSD(T)": -2.58}, "agreement": "They agree on its sign, and span 0.62 eV (25% of ωB97M-V's).", "of_which_eV": {"zero-point": -0.07, "spin–orbit": 0.23}, "dissociation_energy_of_AuF3⁻_into_these_in_ωB97M-V_eV": 1.99}, {"dissociative attachment": "e⁻ + AuF3 → AuF2 + F⁻", "eV": {"ωB97M-V": -1.6, "PBE0-D3(BJ)": -1.53, "r²SCAN-D4": -1.45, "B2GP-PLYP-D3(BJ)": -1.6, "CCSD(T)": -1.44}, "agreement": "They agree on its sign, and span 0.16 eV (10% of ωB97M-V's).", "of_which_eV": {"zero-point": -0.07, "spin–orbit": -0.08}, "dissociation_energy_of_AuF3⁻_into_these_in_ωB97M-V_eV": 2.89}, {"ion pair": "e⁻ + AuF3 → AuF2⁺ + F⁻ + e⁻", "eV": {"ωB97M-V": 10.45, "PBE0-D3(BJ)": 10.38, "r²SCAN-D4": 10.45, "B2GP-PLYP-D3(BJ)": 10.42, "CCSD(T)": 10.63}, "agreement": "They agree on its sign, and span 0.25 eV (2% of ωB97M-V's).", "of_which_eV": {"zero-point": -0.06, "spin–orbit": -0.28}}]}], "notes": ["In ωB97M-V the lowest dissociative ionisation here is e⁻ + AuF3 → AuF2⁺ + F + 2 e⁻, at 13.78 eV. It's the lowest in the other methods too.", "In ωB97M-V the lowest dissociative attachment here is e⁻ + AuF3 → AuF2⁻ + F, at -2.49 eV. It's the lowest in the other methods too."]}, "structures": [{"species": "AuF3", "spin": "singlet", "spins_relaxed": ["singlet", "triplet"], "starts_relaxed": {"by the learned potential": 22, "by DFT": 10}, "in_ωB97X-D3(BJ)": {"parts": [{"part": "Au", "count": 1, "Hirshfeld_charge_e": 0.82}, {"part": "F", "count": 2, "distances_Å": {"Au–F": 1.893}, "Hirshfeld_charge_e": -0.31}, {"part": "F", "count": 1, "distances_Å": {"Au–F": 1.873}, "Hirshfeld_charge_e": -0.2}], "angles_degrees": {"F–Au–F": [94, 172]}, "zero_point_energy_eV": 0.157, "harmonic_wavenumbers_cm⁻¹": "149 217 217 631 650 667", "atoms_Å": "Au 0.000 0.000 0.000; F -0.259 -1.826 0.425; F -1.829 0.400 0.049; F 0.507 1.772 -0.433"}}, {"species": "AuF3⁺", "spin": "doublet", "⟨S²⟩_in_ωB97M-V": 0.76, "spins_relaxed": ["doublet", "quartet"], "starts_relaxed": {"by the learned potential": 32, "by DFT": 14}, "in_ωB97X-D3(BJ)": {"parts": [{"part": "Au", "count": 1, "Hirshfeld_charge_e": 1.17, "Hirshfeld_spin": 0.4}, {"part": "F", "count": 2, "distances_Å": {"Au–F": 1.825}, "Hirshfeld_charge_e": -0.05, "Hirshfeld_spin": 0.32}, {"part": "F", "count": 1, "distances_Å": {"Au–F": 1.856}, "Hirshfeld_charge_e": -0.06, "Hirshfeld_spin": -0.03}], "angles_degrees": {"F–Au–F": [92, 177]}, "zero_point_energy_eV": 0.163, "harmonic_wavenumbers_cm⁻¹": "112 190 261 662 697 699", "atoms_Å": "Au 0.000 0.000 0.000; F -0.321 -1.744 0.432; F -1.814 0.391 0.017; F 0.417 1.722 -0.434"}}, {"species": "AuF3⁻", "spin": "doublet", "⟨S²⟩_in_ωB97M-V": 0.76, "starts_relaxed": {"by the learned potential": 17, "by DFT": 7}, "in_ωB97X-D3(BJ)": {"parts": [{"part": "Au", "count": 1, "Hirshfeld_charge_e": 0.35, "Hirshfeld_spin": 0.64}, {"part": "F", "count": 1, "distances_Å": {"Au–F": 2.073}, "Hirshfeld_charge_e": -0.44, "Hirshfeld_spin": 0.26}, {"part": "F", "count": 2, "distances_Å": {"Au–F": 1.98}, "Hirshfeld_charge_e": -0.45, "Hirshfeld_spin": 0.05}], "angles_degrees": {"F–Au–F": [96, 168]}, "zero_point_energy_eV": 0.12, "harmonic_wavenumbers_cm⁻¹": "117 170 178 425 511 539", "atoms_Å": "Au 0.000 0.000 0.000; F 0.753 -1.845 0.570; F -1.906 -0.533 0.069; F 1.760 0.890 -0.178"}}], "notes_on_the_results": {"doubts": ["In B2GP-PLYP-D3(BJ), AuF2 slid away from the electronic state that it started in.", "In B2GP-PLYP-D3(BJ) the adiabatic ionisation energy is above the vertical one, by up to 0.47 eV in electronic energy, which a method's own lowest structures and states couldn't give. These are single points on ωB97X-D3(BJ)'s, so at least one of the two values is poor there."]}, "run_times": ["search over shapes, conformers and spins, with the learned potential OrbMol-v2, 2 runs (3 to 4 atoms): 14 to 29 s each on 4 vCPUs (AMD EPYC, Intel Xeon).", "ωB97X-D3(BJ) relaxations of a neutral species, with its vibrations, and its single points in four functionals and with spin–orbit coupling, and its ions at that structure, its Hartree–Fock orbitals and its dipole in small fields, in PySCF, 3 runs (1 to 4 atoms): 14 to 905 s each on 4 vCPUs (AMD EPYC).", "CCSD(T) in a quadruple-zeta basis, in PySCF, 12 runs (3 to 4 atoms): 75 to 680 s each on 16 vCPUs (AMD EPYC, Intel Xeon).", "search over the ions' shapes, conformers and spins, with the learned potential OrbMol-v2, 2 runs (3 to 4 atoms): 26 to 27 s each on 4 vCPUs (AMD EPYC).", "ωB97X-D3(BJ) relaxations of a cation, with its vibrations, and its single points in four functionals and with spin–orbit coupling, in PySCF, 3 runs (1 to 4 atoms): 10 to 669 s each on 4 vCPUs (AMD EPYC, Intel Xeon).", "ωB97X-D3(BJ) relaxations of an anion, with its vibrations, and its single points in four functionals and with spin–orbit coupling, in PySCF, 3 runs (1 to 4 atoms): 13 to 551 s each on 4 vCPUs (AMD EPYC).", "CCSD(T) in a quadruple-zeta basis, in PySCF, 3 runs (1 atoms): 7 to 8 s each on 4 vCPUs (AMD EPYC).", "a repeat of a neutral's Hartree–Fock orbitals, in PySCF (4 atoms): 12 s on 16 vCPUs (AMD EPYC)."]}